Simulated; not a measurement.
{"formula": "Rb2LaScSe4", "space_group": "P2/m", "property": "Bader charges", "method": {"name": "r²SCAN+rVV10, with Bader's analysis of the density", "program": "our DFT code", "known_error": "In our tests on over 100 crystals, our DFT code's and VASP's mean charges of an element differed by 0.01 e in the median, and by about 0.3 e at most, in perchlorates, where our DFT code's match a calculation with all the electrons."}, "notes": ["A Bader charge is not an oxidation state: in a salt it's usually smaller, and in an alloy it also counts how the atoms share the space.", "Our own script averages the atoms' charges, and gives any maximum of the density on a bond between two like atoms of a non-metal or metalloid to those atoms.", "The remaining notes are on the crystal's structure and ground state.", "The gap in r²SCAN+rVV10 is typically 20 to 30% too narrow, by our tests."], "structure": {"cell": {"a": 7.326, "b": 4.225, "c": 8.243, "beta": 107.1}, "sites": [["Rb", "1a", 0, 0, 0], ["Rb", "1e", 0.5, 0.5, 0], ["La", "1f", 0, 0.5, 0.5], ["Sc", "1g", 0.5, 0, 0.5], ["Se", "2m", 0.2564, 0, 0.6999], ["Se", "2n", 0.2893, 0.5, 0.3088]], "relaxed_in": "r²SCAN+rVV10", "starting_structure": "a calculated one from the Alexandria database"}, "values": {"mean_charges_e": {"Rb": 0.78, "La": 1.84, "Sc": 1.84, "Se": -1.31}, "mean_basin_volumes_Å3": {"Rb": 28.5, "La": 21.8, "Sc": 11.5, "Se": 38.4}}, "ground_state": {"method": "r²SCAN+rVV10", "program": "our DFT code", "energy_above_hull_meV_per_atom": 37, "magnetic_order": "none"}, "run_times": {"this_property": ["Our DFT code, r²SCAN+rVV10 single point with Bader charges (8 atoms, 168 k-points): 42 s on 4 vCPUs (Intel Xeon)."]}}